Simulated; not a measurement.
{"property": "core-level binding energies and their shifts (XPS)", "surface": "bare CoSi₂(111), ending in a Si–Co–Si trilayer", "species": "BuSH (butanethiol), adsorbed whole. Its S is bonded to 1 Co of the surface.", "structure_from": "r²SCAN+rVV10 in our DFT code relaxed it, after a search with a learned potential. It's the lowest structure found in which the adsorbate stays whole, and its reactions, which may lead lower, weren't searched for. In that functional it lies at -1.29 eV from the clean slab and the free adsorbate.", "series": ["Core levels after adsorption of H2S and the thiols, RSH, on bare CoSi₂(111), ending in a Si–Co–Si trilayer, changing the group R", "Core levels after adsorption of BuSH on bare silicides and aluminides, changing the compound"], "slab": "The slab was cut from the bulk crystal, with 3 Si–Co–Si trilayers. The lowest is held at the bulk's places. Here its cell has 54 Si, 27 Co, 4 C, S and 10 H in all, on 1.10 nm², which makes 0.91 of the added species per nm².", "definition": "A binding energy is the energy that takes one electron out of that atom's core shell, with the other electrons relaxed and the nuclei held, as in the main line of an X-ray photoelectron spectrum (XPS). It counts from the Fermi level. For a shift from a gas, the clean face's work function is added. A shift is this line less the other, so that a positive one is a higher binding energy. Its initial-state part is the change in the depth of the shell's Kohn–Sham level without a hole, and its final-state part is the rest, which is negative where the hole is better screened. Satellites, multiplets and vibrations are left out.", "method": "Plane-wave PAW DFT in VASP 6.6.1, in r²SCAN, RPBE and PBEsol, all on that one structure, with a cutoff of 450 eV, real-space projectors, Gaussian smearing of 0.15 eV, a shifted 3×3 mesh, and the Coulomb kernel cut off across the vacuum. The PAW files are Si_GW, Co, C, S_GW and H. Each energy is the difference of two self-consistent total energies, with and without the hole (ΔSCF). The hole is spherical and has no spin, and the rest of the core is frozen. The runs have no spin. The electron goes to the Fermi level. Our own classical correction, for a charge and its mirror image with the calculated dipole, takes out the repulsion of the hole's periodic images. Charges are Bader's, from critic2, and count the hole's own. They're only a rough guide to a shift, since a hole makes its atom's basin swell, and the border between two atoms of one element moves easily. So a species' gain of Bader electrons overstates what the hole draws from the slab, most of all where its atom is bonded to the surface. A bond here is a distance within about 0.4 Å of the sum of two covalent radii.", "scale": "The calculation gives only differences, so each functional is made to match one measured line of each element, which no shift depends on: S 2p3/2 at 170.2 eV in H2S gas (as given by Jolly, 1980); C 1s at 290.84 eV in CH4 gas (as given by Wang and Chong, 2025); Co 2p3/2 at 778.06 eV from the Fermi level in CoTe₂ (as given by Shelke et al., 2025); Si 2p3/2 at 107.1 eV in SiH4 gas (our estimate from the 107.3 eV that Ozaki et al., 2016 give for Si 2p, which we take for the doublet's centre).", "known_errors": "Our lab check was on faces of metals, clean and with atoms or small molecules. r²SCAN missed 19 measured shifts of the substrate's own top atoms by 0.07 eV on average, or 20% of their mean size (RPBE by 0.06 eV and PBEsol by 0.06 eV), and by 0.1 at most, and had the right sign in 15 of the 15 of 0.2 eV or more. It missed 34 binding energies by 0.20 eV on average, or 0.05% (RPBE by 0.26 eV and PBEsol by 0.27 eV), and by 0.7 at most. In a change of those from one species or surface to another it missed by 0.29 eV, or 23% of the changes' mean size. That met our own marks. It had no case like this one, with such a species on this sort of substrate, so these values' errors may be larger. The scale of Co is set in a metallic crystal, and carries over to other materials less well. On such scales r²SCAN's binding energies of gases were off from measurements by -0.1 to +0.1 eV for Sn, -1.2 to -0.3 eV for Ti, -1.1 to -0.3 eV for Cr, +0.3 to +0.4 eV for Fe and +0.2 to +0.9 eV for Co (at most 0.3%), and no other element was tested. A distance between such a line and another element's has that error too, and shifts between like compounds should be surer. On the molecules by which we chose the PAW files, r²SCAN's shifts differed on average from those of all-electron PySCF, whose whole core relaxes, by 0.29 eV for S (6%; 6 molecules; 0.05 eV in the final-state part alone), 0.05 eV for C (1%; 10 molecules; 0.03 eV in the final-state part alone), 0.04 eV for Co (5%; 2 molecules; 0.17 eV in the final-state part alone) and 0.18 eV for Si (7%; 6 molecules; 0.11 eV in the final-state part alone). In tests on Al, Cu or Ru, a line moved by 0.02 eV on average and 0.07 at most with the holes twice as far apart, at the same coverage (6 holes, in PBEsol); by 0.01 eV on average and 0.02 at most with a finer k-mesh (6 holes, in PBEsol); by 0.04 eV on average and 0.14 at most with a cutoff of 600 eV and exact projectors (6 holes, in r²SCAN). At the top of a tall species the holes' distance moved one by 0.11 eV. No thicker slab of a metal was tested. No shift of a surface species from a free molecule was checked against measurements, and such a one also has the error of the face's vacuum level. The lines are for this coverage, and include the field of the species in the other cells. In three PBEsol tests outside metals, a quarter of the coverage moved a line by 0.14 to 0.37 eV, or 14 to 27% of the species' change to the vacuum level. A line also depends on its structure: bonds 0.02 Å shorter moved one molecule's Hf 4f by 0.22 eV.", "substrate": {"about": "Its own lines are of a hole in a supercell of 81 atoms of the bulk crystal, at the slab's calculated lattice. The scales' crystals have lattices of their own, so even a pure metal's line can differ a little from the one that sets its scale.", "binding_energy_eV": {"Co 2p3/2": {"r²SCAN": 778.54, "RPBE": 778.61, "PBEsol": 778.59}, "Si 2p3/2": {"r²SCAN": 99.39, "RPBE": 99.5, "PBEsol": 99.58}}, "clean_face's_work_function_eV": {"r²SCAN": 5.29, "RPBE": 5.06, "PBEsol": 5.2}, "work_function_with_the_species_in_r²SCAN_eV": 4.37}, "lines": [{"line": "S 2p3/2", "atom": "S1", "which_is": "S in BuSH, bonded to H and C, and to Co of the surface", "atoms_like_it_with_itself": 1, "bond_lengths_ang": {"H": [1.36], "C": [1.85], "surface Co": [2.25]}, "height_over_the_clean_face's_outermost_heavy_atom_ang": 1.9, "binding_energy_eV": {"r²SCAN": 163.51, "RPBE": 163.53, "PBEsol": 163.54}, "shifts": [{"from": "free BuSH's S bonded to H and C", "eV": {"r²SCAN": -0.24, "RPBE": -0.43, "PBEsol": -0.34}, "initial-state_part_in_r²SCAN_eV": 2.74, "final-state_part_in_r²SCAN_eV": -2.98}], "in_r²SCAN": {"bader_charge_without_and_with_the_hole_e": [-0.01, -0.15], "species'_gain_of_bader_electrons_with_the_hole": 0.65, "correction_for_the_hole's_images_already_included_eV": -0.02}}, {"line": "C 1s", "atom": "C2", "which_is": "C in BuSH, bonded to 2 H, C and S", "atoms_like_it_with_itself": 1, "bond_lengths_ang": {"H": [1.09, 1.09], "C": [1.52], "S": [1.85]}, "height_over_the_clean_face's_outermost_heavy_atom_ang": 2.8, "binding_energy_eV": {"r²SCAN": 284.71, "RPBE": 284.73, "PBEsol": 284.77}, "shifts": [{"from": "free BuSH's C bonded to 2 H, C and S", "eV": {"r²SCAN": -1.29, "RPBE": -1.42, "PBEsol": -1.36}, "initial-state_part_in_r²SCAN_eV": 1.23, "final-state_part_in_r²SCAN_eV": -2.52}], "in_r²SCAN": {"bader_charge_without_and_with_the_hole_e": [-0.1, -1.06], "species'_gain_of_bader_electrons_with_the_hole": 0.56, "correction_for_the_hole's_images_already_included_eV": -0.06}}, {"line": "C 1s", "atom": "C3", "which_is": "C in BuSH, bonded to 2 H and 2 C", "atoms_like_it_with_itself": 2, "bond_lengths_ang": {"H": [1.1, 1.1], "C": [1.52, 1.53]}, "height_over_the_clean_face's_outermost_heavy_atom_ang": 3.8, "doubt": "With a hole in every cell the work function is under 2 eV, so the species probably draws too many electrons. In one such test, putting the holes twice as far apart cut those by 30%, and the line by 0.11 eV.", "binding_energy_eV": {"r²SCAN": 284.72, "RPBE": 284.83, "PBEsol": 284.81}, "shifts": [{"from": "free BuSH's C bonded to 2 H and 2 C (the mean of 2 such atoms, at 290.67 eV in r²SCAN)", "eV": {"r²SCAN": -0.66, "RPBE": -0.73, "PBEsol": -0.72}, "initial-state_part_in_r²SCAN_eV": 0.86, "final-state_part_in_r²SCAN_eV": -1.52}], "in_r²SCAN": {"bader_charge_without_and_with_the_hole_e": [0.12, -1.07], "species'_gain_of_bader_electrons_with_the_hole": 0.33, "range_of_the_like_atoms'_initial-state_shifts_from_this_one_eV": [0.0, 0.35], "correction_for_the_hole's_images_already_included_eV": -0.26}}, {"line": "C 1s", "atom": "C4", "which_is": "C in BuSH, bonded to 3 H and C", "atoms_like_it_with_itself": 1, "bond_lengths_ang": {"H": [1.09, 1.09, 1.09], "C": [1.52]}, "height_over_the_clean_face's_outermost_heavy_atom_ang": 4.2, "doubt": "With a hole in every cell the work function is under 2 eV, so the species probably draws too many electrons. In one such test, putting the holes twice as far apart cut those by 30%, and the line by 0.11 eV.", "binding_energy_eV": {"r²SCAN": 284.75, "RPBE": 284.96, "PBEsol": 284.85}, "shifts": [{"from": "free BuSH's C bonded to 3 H and C", "eV": {"r²SCAN": -0.6, "RPBE": -0.59, "PBEsol": -0.62}, "initial-state_part_in_r²SCAN_eV": 0.75, "final-state_part_in_r²SCAN_eV": -1.35}], "in_r²SCAN": {"bader_charge_without_and_with_the_hole_e": [0.01, -1.08], "species'_gain_of_bader_electrons_with_the_hole": 0.3, "correction_for_the_hole's_images_already_included_eV": -0.37}}, {"line": "Co 2p3/2", "atom": "Co5", "which_is": "surface Co bonded to 7 Si, and to S of the species", "atoms_like_it_with_itself": 1, "bond_lengths_ang": {"Si": "2.28 to 2.53", "species S": [2.25]}, "height_over_the_clean_face's_outermost_heavy_atom_ang": -0.3, "binding_energy_eV": {"r²SCAN": 778.39, "RPBE": 778.44, "PBEsol": 778.45}, "shifts": [{"from": "the substrate's own line", "eV": {"r²SCAN": -0.15, "RPBE": -0.17, "PBEsol": -0.15}, "initial-state_part_in_r²SCAN_eV": 0.04, "final-state_part_in_r²SCAN_eV": -0.19}], "in_r²SCAN": {"bader_charge_without_and_with_the_hole_e": [-0.65, -0.45], "correction_for_the_hole's_images_already_included_eV": 0.0}}], "agreement_of_the_functionals": {"shifts_whose_sign_they_agree_on": 5, "shifts_whose_sign_they_disagree_on": 0, "their_mean_span": "0.09 eV, or 15% of the shifts' mean size"}, "clean_face's_top_atoms'_binding_energies_in_r²SCAN_eV": ["Co bonded to 7 Si, 0.7 Å deep: 778.24"], "structure": {"about": "In Å, with z along the outward normal. The atoms with lines are numbered, and the rest of the species and the slab's nearest atoms follow.", "cell_ang": [[11.259, 0.0, 0.0], [-5.629, 9.75, 0.0], [0.0, 0.0, 23.0]], "atoms": ["S1 0.00 0.00 0.00", "C2 0.23 -1.63 0.85", "C3 1.85 -3.28 1.85", "C4 3.28 -3.53 2.28", "Co5 -0.02 -0.12 -2.24", "C 1.63 -1.84 1.39", "H 3.97 -3.33 1.46", "H 3.56 -2.88 3.12", "H 3.43 -4.56 2.60", "H 1.15 -3.51 2.66", "H 1.59 -3.95 1.02", "H 1.83 -1.14 2.21", "H 2.37 -1.62 0.60", "H -0.52 -1.66 1.63", "H -0.02 -2.39 0.10", "H 1.22 0.50 0.32", "Si 1.95 -1.25 -2.00", "Si -0.03 2.18 -1.95", "Si -2.00 -1.26 -1.94", "Si -1.87 0.95 -3.33", "Si -0.03 -2.26 -3.34", "Si 1.84 0.96 -3.34", "Si -0.02 -0.11 -4.77", "Si -0.03 -4.48 -1.95", "Co 1.85 -3.37 -2.59", "Co -1.90 -3.37 -2.58", "Si 3.73 -4.44 -1.92"]}, "run_times": ["the ground state of a slab in VASP, in PBEsol and then RPBE and then r²SCAN (96 atoms): 1,655 s on 16 vCPUs (Intel Xeon).", "a core hole of a slab in VASP, in PBEsol and then RPBE and then r²SCAN, 5 runs (96 atoms): 1,496 to 2,159 s each on 16 vCPUs (AMD EPYC, Intel Xeon)."]}